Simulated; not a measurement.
{"material": "amorphous Sc₀.₇Al₀.₃O₁.₅ on GaN", "family": "amorphous insulators on GaN and silicon carbide", "design": {"channel": "GaN", "host": "Sc", "guest": "Al", "share": 0.3, "nitrogen": 0}, "what": "one cell of amorphous Sc₀.₇Al₀.₃O₁.₅", "formula": "Al13Sc31O66", "method": "Quenched from the melt with the learned potential PET-MAD, which also gave the vibrations, and relaxed with its cell in r²SCAN (our DFT code). The gap with vibrations is from one snapshot, so its difference from the gap at rest is noisy. A gap is at Γ. It passes over one filled level for every 20 anions, and up to as many empty ones that are spread over fewer than ten atoms. Our DFT code is version 0.2.0, and VASP is version 6.6.1, in our patched build r10. PET-MAD gives forces in two ways, as the gradient of its energy and by a quicker direct prediction, which needn't agree with it. This cell was quenched with the gradient, and the glasses in the method's own check against measurements with the direct forces. The optical permittivity is from r²SCAN in VASP.", "check_against_measurements": {"summary": "Barriers for holes were compared with 18 photoemission values from three groups, mostly of simple oxides on GaN. A change of insulator within one group's values was 0.63 eV off, against 1.03 eV for predicting no change, but among the metal oxides alone it was hardly better than predicting no change. Barriers for electrons failed the same check (1.6 eV off, no better than no change), and oxynitrides, the interface's own dipole and the other properties are unchecked.", "properties": {"barrier for holes": {"bar": "missed, with an error in a change of 0.63 eV, where 0.5 was allowed and predicting no change gives 1.03", "least_change_taken_as_resolved": "0.65 eV"}}, "failed": {"barrier for electrons": "an error in a change of 1.63 eV, against a bar of 0.50 and 1.60 for predicting no change"}}, "known_limit": "Against 12 measured cases on GaN and SiC, ten of this method's conduction edges were within about 0.8 eV, as often high as low. MgO's was about 3 eV too low, and that of an oxide of Al and Ti 1.5 eV too high. So a change in the barrier for electrons between insulators was no better than predicting none.", "caveats": ["By our own rule, a cell is partly crystallised if its cations' strongest Bragg peak is over half a perfect crystal's. Glassy ones have 0.15 to 0.4 of it, and some lie between.", "The hybrid's gaps of these glasses can miss those of real films by about 2 eV either way. Silica's is 9.9 eV against a measured 8.9 (Afanas'ev and Stesmans, 2000), and MgO's barriers on GaN are 2.3 eV for holes and 0.1 for electrons, against a measured 1.2 and 2.8 (Supardan and colleagues, 2019)."], "quench_ps": 14.7, "partly_crystallised": false, "density_g_cm3": 3.518, "optical_permittivity_zz": 3.798, "gap_ev": {"r2scan": 4.462, "hse06": 5.687, "dielectric_dependent_pbe0": 6.582, "dielectric_dependent_pbe0_with_vibrations": 6.288}, "cations": {"Al": {"anions_around": 4.615, "median_bond_angstrom": 1.819}, "Sc": {"anions_around": 6.129, "median_bond_angstrom": 2.12}}, "largest_force_left_ev_angstrom": 0.057, "structure_from_learned_potential": {"lattice_angstrom": [[10.994, 0.0, 0.0], [0.0, 10.994, 0.0], [0.0, 0.0, 10.994]], "sites_fractional": [["O", 0.8946, 0.6839, 0.3645], ["Al", 0.8364, 0.6292, 0.5051], ["O", 0.0368, 0.9876, 0.1779], ["O", 0.4522, 0.9234, 0.0193], ["Al", 0.7772, 0.4577, 0.853], ["O", 0.5806, 0.8184, 0.238], ["Al", 0.3609, 0.7731, 0.018], ["O", 0.3469, 0.6824, 0.1533], ["O", 0.5264, 0.8025, 0.5102], ["Sc", 0.2705, 0.4917, 0.0986], ["O", 0.6558, 0.5415, 0.2377], ["Sc", 0.6212, 0.9393, 0.1171], ["O", 0.1592, 0.4517, 0.6529], ["Sc", 0.7836, 0.4542, 0.144], ["O", 0.6859, 0.0074, 0.5866], ["O", 0.0342, 0.7607, 0.5624], ["O", 0.9461, 0.4856, 0.8492], ["Sc", 0.479, 0.933, 0.8237], ["Al", 0.2644, 0.0564, 0.6338], ["O", 0.2809, 0.5942, 0.9456], ["O", 0.2348, 0.2126, 0.676], ["Al", 0.6563, 0.8424, 0.5907], ["Al", 0.5447, 0.0964, 0.6004], ["O", 0.7684, 0.5846, 0.9765], ["Sc", 0.9195, 0.1108, 0.2403], ["O", 0.1039, 0.7853, 0.3159], ["O", 0.037, 0.9131, 0.919], ["O", 0.4177, 0.0074, 0.6555], ["Al", 0.1063, 0.6106, 0.599], ["Sc", 0.0014, 0.5959, 0.2343], ["O", 0.6138, 0.829, 0.7465], ["O", 0.379, 0.598, 0.7258], ["Sc", 0.4852, 0.9131, 0.3663], ["O", 0.8237, 0.0839, 0.9237], ["O", 0.8863, 0.4406, 0.2995], ["Sc", 0.4578, 0.5204, 0.8864], ["O", 0.4941, 0.3179, 0.2966], ["Sc", 0.1448, 0.2125, 0.1397], ["O", 0.5288, 0.24, 0.6772], ["Sc", 0.8691, 0.074, 0.5378], ["O", 0.3625, 0.1013, 0.8763], ["Sc", 0.8415, 0.3611, 0.4494], ["Sc", 0.421, 0.6453, 0.5442], ["O", 0.7205, 0.5197, 0.5027], ["O", 0.0765, 0.1988, 0.3145], ["O", 0.5104, 0.0704, 0.2146], ["O", 0.6263, 0.5101, 0.8033], ["Sc", 0.2217, 0.2581, 0.8658], ["Sc", 0.3273, 0.3793, 0.6294], ["O", 0.2918, 0.3119, 0.4568], ["O", 0.3371, 0.2738, 0.1347], ["O", 0.3871, 0.3476, 0.8314], ["O", 0.3216, 0.8658, 0.3504], ["Sc", 0.2643, 0.6867, 0.322], ["Sc", 0.2178, 0.9593, 0.8937], ["O", 0.9094, 0.0069, 0.7121], ["O", 0.9631, 0.2494, 0.56], ["O", 0.1141, 0.6805, 0.758], ["O", 0.8013, 0.3501, 0.97], ["O", 0.8177, 0.171, 0.3854], ["O", 0.0299, 0.2685, 0.8382], ["O", 0.2437, 0.6395, 0.5089], ["Sc", 0.0042, 0.8395, 0.7257], ["Sc", 0.3675, 0.1938, 0.3411], ["O", 0.5106, 0.6896, 0.9757], ["O", 0.959, 0.2282, 0.0921], ["Sc", 0.5716, 0.4667, 0.3848], ["Sc", 0.7309, 0.1946, 0.0297], ["Sc", 0.9422, 0.6446, 0.9428], ["O", 0.1728, 0.5381, 0.2451], ["O", 0.1601, 0.9714, 0.7209], ["O", 0.152, 0.3654, 0.014], ["O", 0.9578, 0.5316, 0.5638], ["O", 0.4788, 0.4691, 0.5555], ["O", 0.7904, 0.7704, 0.5627], ["Al", 0.9826, 0.3646, 0.9822], ["Sc", 0.3848, 0.0883, 0.0801], ["Sc", 0.7522, 0.9617, 0.8142], ["Sc", 0.9877, 0.0925, 0.8728], ["O", 0.995, 0.7284, 0.0948], ["O", 0.5977, 0.0714, 0.8194], ["O", 0.2666, 0.0804, 0.2216], ["Sc", 0.6743, 0.7125, 0.8873], ["O", 0.2235, 0.8618, 0.0532], ["O", 0.7953, 0.3703, 0.7111], ["O", 0.3295, 0.8128, 0.8489], ["O", 0.7468, 0.0701, 0.1731], ["O", 0.8593, 0.7632, 0.8206], ["Sc", 0.9844, 0.3868, 0.6956], ["Al", 0.5014, 0.3253, 0.1295], ["Al", 0.9811, 0.8071, 0.4192], ["Sc", 0.6334, 0.3967, 0.6343], ["O", 0.5059, 0.099, 0.4413], ["O", 0.2216, 0.0692, 0.4784], ["O", 0.448, 0.6078, 0.357], ["O", 0.96, 0.4974, 0.0823], ["O", 0.4634, 0.4713, 0.0736], ["O", 0.6727, 0.3047, 0.17], ["Al", 0.2631, 0.6699, 0.807], ["Al", 0.0648, 0.8682, 0.0773], ["O", 0.6618, 0.3096, 0.4655], ["O", 0.1619, 0.1185, 0.9762], ["Al", 0.4893, 0.2038, 0.838], ["Sc", 0.6425, 0.1851, 0.318], ["Sc", 0.1331, 0.2325, 0.4829], ["Sc", 0.165, 0.9683, 0.3263], ["O", 0.6967, 0.8717, 0.9695], ["Sc", 0.5255, 0.6479, 0.1807], ["O", 0.9626, 0.9684, 0.4225], ["O", 0.5384, 0.2232, 0.9978]]}, "structure_after_r2scan": {"lattice_angstrom": [[11.227, -0.057, 0.078], [-0.057, 10.768, 0.061], [0.078, 0.061, 10.934]], "sites_fractional": [["O", 0.8997, 0.6819, 0.3621], ["Al", 0.8377, 0.6302, 0.5049], ["O", 0.0321, 0.9966, 0.1547], ["O", 0.4549, 0.9186, 0.0211], ["Al", 0.777, 0.4513, 0.8536], ["O", 0.5768, 0.8176, 0.2421], ["Al", 0.3599, 0.7665, 0.0122], ["O", 0.3472, 0.6813, 0.1551], ["O", 0.5258, 0.805, 0.5137], ["Sc", 0.2726, 0.4928, 0.1016], ["O", 0.6532, 0.54, 0.2337], ["Sc", 0.6216, 0.9374, 0.1177], ["O", 0.149, 0.4438, 0.6532], ["Sc", 0.7773, 0.4487, 0.138], ["O", 0.6815, 0.0147, 0.5795], ["O", 0.0337, 0.762, 0.5564], ["O", 0.9449, 0.4795, 0.8489], ["Sc", 0.4863, 0.9362, 0.8277], ["Al", 0.2753, 0.0562, 0.6319], ["O", 0.2861, 0.6058, 0.9473], ["O", 0.2376, 0.2126, 0.6747], ["Al", 0.6557, 0.8465, 0.5901], ["Al", 0.5469, 0.1045, 0.5883], ["O", 0.7692, 0.5782, 0.973], ["Sc", 0.9181, 0.1095, 0.2452], ["O", 0.1058, 0.7948, 0.3033], ["O", 0.0448, 0.9139, 0.921], ["O", 0.4272, 0.0123, 0.654], ["Al", 0.101, 0.6079, 0.5991], ["Sc", 0.9972, 0.5844, 0.2321], ["O", 0.6212, 0.8348, 0.7491], ["O", 0.3682, 0.5909, 0.7206], ["Sc", 0.4809, 0.9143, 0.3663], ["O", 0.8283, 0.0825, 0.9304], ["O", 0.8782, 0.4328, 0.295], ["Sc", 0.4567, 0.5221, 0.8836], ["O", 0.4987, 0.3218, 0.2995], ["Sc", 0.1554, 0.2237, 0.151], ["O", 0.536, 0.2377, 0.6829], ["Sc", 0.8663, 0.0693, 0.535], ["O", 0.3646, 0.0928, 0.869], ["Sc", 0.8374, 0.358, 0.4519], ["Sc", 0.417, 0.6497, 0.5397], ["O", 0.7232, 0.5176, 0.5017], ["O", 0.0801, 0.1932, 0.3209], ["O", 0.5099, 0.0716, 0.2072], ["O", 0.6255, 0.5038, 0.8065], ["Sc", 0.2168, 0.2603, 0.8628], ["Sc", 0.3223, 0.3927, 0.6298], ["O", 0.2891, 0.3238, 0.4571], ["O", 0.3293, 0.2958, 0.1563], ["O", 0.3817, 0.3492, 0.8261], ["O", 0.3185, 0.8656, 0.3578], ["Sc", 0.2597, 0.6859, 0.3217], ["Sc", 0.2194, 0.9592, 0.886], ["O", 0.9028, 0.9926, 0.6954], ["O", 0.9614, 0.244, 0.558], ["O", 0.1137, 0.6783, 0.7574], ["O", 0.799, 0.3378, 0.9687], ["O", 0.8138, 0.1718, 0.3826], ["O", 0.0301, 0.2553, 0.8494], ["O", 0.2393, 0.6332, 0.5083], ["Sc", 0.011, 0.8481, 0.7222], ["Sc", 0.3654, 0.2037, 0.3435], ["O", 0.5109, 0.6908, 0.9682], ["O", 0.9751, 0.2296, 0.0939], ["Sc", 0.5745, 0.4692, 0.3884], ["Sc", 0.7033, 0.1851, 0.0097], ["Sc", 0.9416, 0.6442, 0.939], ["O", 0.1671, 0.5364, 0.2445], ["O", 0.1717, 0.9605, 0.7105], ["O", 0.155, 0.3745, 0.009], ["O", 0.9548, 0.5288, 0.5642], ["O", 0.4826, 0.4738, 0.559], ["O", 0.7841, 0.771, 0.557], ["Al", 0.9871, 0.3649, 0.9802], ["Sc", 0.3827, 0.0819, 0.0755], ["Sc", 0.7668, 0.9576, 0.8212], ["Sc", 0.9946, 0.0955, 0.961], ["O", 0.9991, 0.721, 0.0925], ["O", 0.6053, 0.0794, 0.8546], ["O", 0.2699, 0.0839, 0.2225], ["Sc", 0.676, 0.7093, 0.887], ["O", 0.2293, 0.8616, 0.0503], ["O", 0.7941, 0.3688, 0.7095], ["O", 0.3339, 0.8156, 0.8424], ["O", 0.7458, 0.0734, 0.1705], ["O", 0.8623, 0.7668, 0.822], ["Sc", 0.979, 0.3737, 0.6989], ["Al", 0.4956, 0.3311, 0.1331], ["Al", 0.9852, 0.808, 0.4107], ["Sc", 0.6335, 0.3988, 0.6367], ["O", 0.5021, 0.1021, 0.4337], ["O", 0.2316, 0.0752, 0.4769], ["O", 0.4455, 0.6079, 0.3571], ["O", 0.9542, 0.4918, 0.0798], ["O", 0.4624, 0.4774, 0.071], ["O", 0.6611, 0.3008, 0.1564], ["Al", 0.2606, 0.6724, 0.8033], ["Al", 0.0755, 0.8597, 0.0822], ["O", 0.6584, 0.3048, 0.4682], ["O", 0.1845, 0.1231, 0.9899], ["Al", 0.4826, 0.2061, 0.8386], ["Sc", 0.6415, 0.1845, 0.3101], ["Sc", 0.1352, 0.2364, 0.4911], ["Sc", 0.1685, 0.9766, 0.3295], ["O", 0.7027, 0.863, 0.977], ["Sc", 0.5223, 0.6471, 0.1811], ["O", 0.963, 0.9716, 0.4077], ["O", 0.5117, 0.2306, 0.0005]]}, "run_times": ["r²SCAN and HSE06 on the channel's crystal in our DFT code (4 atoms): 11 s on 16 vCPUs (Intel Xeon).", "melt and quench of the insulator on the channel with PET-MAD, 10 runs (292 atoms): 882 to 1,529 s each on 16 vCPUs (AMD EPYC, Intel Xeon).", "r²SCAN relaxation of the stack in our DFT code, 10 runs (382 atoms): 391 to 1,156 s each on 16 vCPUs (Intel Xeon).", "melt, quench and vibrations of the glass with PET-MAD, on its energy's gradient, 6 runs (110 atoms): 1,768 to 1,846 s each on 4 vCPUs (Intel Xeon).", "r²SCAN relaxation of the glass in our DFT code, 6 runs (110 atoms): 106 to 324 s each on 16 vCPUs (AMD EPYC, Intel Xeon).", "levels of the glass in our DFT code, once with HSE06 and twice with dielectric-dependent PBE0, 6 runs (110 atoms): 231 to 377 s each on 16 vCPUs (AMD EPYC, Intel Xeon)."]}